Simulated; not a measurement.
{"formula": "BaTiSi2O7", "space_group": "C2", "property": "relaxed structure and formation energy", "method": {"name": "r²SCAN", "program": "dft", "known_error": "On oxides and halides in our tests, it missed measured formation enthalpies by 0.07 eV per atom and volumes by 1% on average. Its competing phases and elements may have used any of our builds. Put on one zero, their energies agreed within 0.13 meV per atom in nine of ten, but about one magnetic run in fifty ended in another state."}, "notes": ["A learned potential took the relaxation's first steps, and DFT finished it. No distortion of lower symmetry was looked for, except any that an order of spins or orbitals brings, so the crystal may be unstable against one.", "The hull is built from a list of measured and predicted phases of these elements, in the same method. Most of those were relaxed by a learned potential and then loosely by DFT, which in a few left the potential's cell as it was.", "In our tests the cohesive energies of 22 transition metals missed by 0.4 eV per atom on average, and a compound carries its elements' errors in proportion.", "A label such as O1 counts that element's sites, in the structure's order.", "The formation energy is relative to bcc Ba, ω-Ti (lower in r²SCAN than its usual form), diamond Si and O₂ molecules.", "The gap in r²SCAN is typically 20 to 30% too narrow, by our tests."], "values": {"formation_energy_eV_per_atom": -3.096, "energy_above_hull_meV_per_atom": 142, "cohesive_energy_eV_per_atom": 6.36, "band_gap_eV": 2.99, "gap_is_direct": false, "least_direct_gap_eV": 3.05, "density_g_per_cm3": 4.28, "volume_Å3_per_atom": 12.46, "magnetic_order": "none", "dimensions_of_bonding": 3, "is_polar": true, "nearest_neighbours_Å": {"Si–O": 1.6, "Ti–O": 1.89, "Ba–O": 2.5}, "neighbours": {"Ba": "8 O at 2.50 to 2.86 Å [4 more O at 3.59 to 3.67 Å]", "Ti": "6 O (2 at 1.89, 2 at 1.98 and 2 at 2.16 Å) [TiO₆ octahedron, uneven bonds, angles 80 to 103°]", "Si": "4 O (1 at 1.60, 2 at 1.65 and 1 at 1.68 Å) [SiO₄ tetrahedron, angles 105 to 123°]", "O1": "2 Si at 1.68 Å (135° apart) and 2 Ba at 2.83 Å", "O2": "1 Si at 1.60 Å, 1 Ti at 2.16 Å (Si–O–Ti 135°) and 1 Ba at 2.50 Å", "O3": "1 Si at 1.65 Å, 1 Ti at 1.98 Å (Si–O–Ti 160°) and 1 Ba at 2.86 Å", "O4": "1 Si at 1.65 Å, 1 Ti at 1.89 Å (Si–O–Ti 148°) and 1 Ba at 2.53 Å"}, "shortest_distances_of_other_pairs_Å": {"Si–Si": 3.1, "Ba–Si": 3.24, "Ti–Si": 3.4, "Ba–Ti": 3.51}, "lowest_mixture_of_other_formulas": [{"formula": "BaTiSi3O9", "space_group": "P-6c2", "share_of_atoms": 0.689, "formation_energy_eV_per_atom": -3.201, "structure_is_from": "the Materials Project"}, {"formula": "Ba2TiSi2O8", "space_group": "P4bm", "share_of_atoms": 0.222, "formation_energy_eV_per_atom": -3.291, "structure_is_from": "the Materials Project"}, {"formula": "Ba4Ti13O30", "space_group": "Cmce", "share_of_atoms": 0.089, "formation_energy_eV_per_atom": -3.389, "structure_is_from": "the Materials Project"}], "energy_above_that_mixture_meV_per_atom": 142}, "measured": ["Measured on BaTiSi2O7 (P-1): volume 13.37 Å³/atom (295 K, diffraction)."], "structure": {"cell": {"a": 7.015, "b": 8.455, "c": 4.662, "beta": 97.37}, "sites": [["Ba", "2a", 0, 0, 0], ["Ti", "2a", 0, 0.5847, 0], ["Si", "4c", 0.2105, 0.2653, 0.4322], ["O", "2b", 0, 0.189, 0.5], ["O", "4c", 0.1492, 0.7656, 0.2699], ["O", "4c", 0.1551, 0.4267, 0.2414], ["O", "4c", 0.1957, 0.6357, 0.7728]], "relaxed_in": "r²SCAN", "before_relaxation": {"source": "a calculated one from the Alexandria database", "space_group": "C2", "cell": {"a": 7.081, "b": 8.567, "c": 4.719, "beta": 97.16}, "sites": [["Ba", "2a", 0, 0, 0], ["Ti", "2a", 0, 0.5851, 0], ["Si", "4c", 0.2099, 0.2676, 0.4302], ["O", "2b", 0, 0.1905, 0.5], ["O", "4c", 0.1494, 0.7685, 0.2751], ["O", "4c", 0.1533, 0.4286, 0.2402], ["O", "4c", 0.1966, 0.6393, 0.7778]]}}, "notes_on_the_results": {"notes": ["Through its 8 O, Ba shares edges with 3 Ti and 2 Si, and corners with 2 Ba and 6 Si. Through its 6 O, Ti shares edges with 3 Ba, and corners with 6 Si. Through its 4 O, Si shares an edge with 1 Ba, and corners with 3 Ba, 3 Ti and 1 Si (Si–O–Si 135°).", "Another structure of this formula, in space group P-1, lies 118 meV per atom below the crystal. That structure has a formation energy of −3.214 eV per atom and 13.5 Å³ per atom, and is listed with 44 atoms in its primitive cell. On its own mesh of k-points, that structure's gap is 4.5 eV in r²SCAN. The Materials Project or the COD lists a sample in that space group.", "No moments survive from a start with parallel spins.", "The band gap is indirect, from the zone-boundary point k = (0, 1, 0.5) to the zone-boundary point k = (0, 1, 0). The least direct gap lies at Γ. Here k is in the reciprocal axes of the conventional cell."]}, "run_times": {"relaxation_and_ground_state": ["The learned potential PET-MAD, first guess at the structure, which DFT may not use (11 atoms): 13 s on 4 vCPUs (AMD EPYC).", "r²SCAN single point, 2 runs (11 atoms): 20 s (75 k-points, spin-polarised) and 27 s (288 k-points) on 4 vCPUs (Intel Xeon).", "r²SCAN relaxation (11 atoms, 75 k-points, 6 steps): 12 s on 4 vCPUs (Intel Xeon).", "r²SCAN single point with band energies, 2 runs (11 atoms, 75 k-points): 10 s (bands at 16 k-points) and 21 s (bands at 114 k-points) on 4 vCPUs (Intel Xeon).", "Together these used 6.9 vCPU-minutes."]}}